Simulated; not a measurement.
{"formula": "Ca12Zn5In", "space_group": "Immm", "property": "magnetic moments under pressure", "method": {"name": "r²SCAN, from cells of slightly less and more volume with the shape and atoms relaxed, at 0 K", "program": "dft", "known_error": "In our tests of r²SCAN on three strongly magnetic metals, the net moment's fall with pressure was within 12% of the measured one in two of them, but three times too small in YFe₂, and in 29 crystals whose d ln m/d ln V was 1 or more, another meta-GGA found no magnetic order in half, and typically differed by a factor of two in the rest."}, "notes": ["The remaining notes are on the crystal's structure and ground state.", "r²SCAN can give a metal moments that are too large, or that the real one lacks, and can choose the wrong order."], "caution": "The crystal's structure or ground state is in some doubt; see the notes after the results.", "values": {"log_moment_slope_with_log_volume": -0.61, "hydrostatic_bulk_modulus_GPa": 25.9}, "structure": {"cell": {"a": 9.938, "b": 10.338, "c": 10.879}, "sites": [["Ca", "8l", 0, 0.1891, 0.2424], ["Ca", "8m", 0.3018, 0, 0.3327], ["Ca", "8n", 0.2792, 0.1808, 0], ["Zn", "2a", 0, 0, 0], ["Zn", "4g", 0, 0.3471, 0], ["Zn", "4j", 0.5, 0, 0.1178], ["In", "2c", 0.5, 0.5, 0]], "relaxed_in": "r²SCAN", "starting_structure": "a calculated one from the Alexandria database"}, "ground_state": {"method": "r²SCAN", "program": "dft", "energy_above_hull_meV_per_atom": 14, "magnetic_order": "ferromagnetic", "kind_of_order_is_decided_in_this_method": false}, "notes_on_the_results": {"notes": ["With 2% less and more volume (steps of 0.02 in ln V), and the shape and atoms relaxed, in the same magnetic order, the pressure changes by +0.54 and −0.50 GPa, which is a bulk modulus of 25.9 GPa. Each 1% of volume changes a by 0.23%, b by 0.37% and c by 0.40%.", "The integral of the spin density's size, which is 0.19 μB per atom, changes by +1.22% when squeezed and by −1.21% when stretched, so d ln m/d ln V is −0.61. The net moment changes by −0.010 and +0.001 μB per formula unit.", "The remaining notes are on the crystal's structure and ground state.", "The magnetic order is undecided, since no order with opposed spins was tried."]}, "run_times": {"this_property": ["r²SCAN relaxation in a fixed cell, 8 runs (18 atoms, 192 k-points, spin-polarised): from 88 s (3 steps) to 11 min (4 steps) on 16 vCPUs, summing to 35 min."]}}